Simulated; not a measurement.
{"formula": "Ti12CuSn3", "space_group": "Pmmm", "property": "Bader charges", "method": {"name": "r²SCAN, with Bader's analysis of the density", "program": "our DFT code", "known_error": "In our tests on over 100 crystals, our DFT code's and VASP's mean charges of an element differed by 0.01 e in the median, and by about 0.3 e at most, in perchlorates, where our DFT code's match a calculation with all the electrons."}, "notes": ["A Bader charge is not an oxidation state: in a salt it's usually smaller, and in an alloy it also counts how the atoms share the space.", "Our own script averages the atoms' charges, and gives any maximum of the density on a bond between two like atoms of a non-metal or metalloid to those atoms.", "Electrons between the atoms, as in an electride, count as an atom's unless the density has a maximum there.", "The values leave out spin–orbit coupling.", "The remaining notes are on the crystal's structure and ground state.", "r²SCAN can give a metal moments that are too large, or that the real one lacks, and can choose the wrong order."], "caution": "The crystal's structure or ground state is in some doubt; see the notes after the results.", "values": {"mean_charges_e": {"Ti": 0.6, "Cu": -1.83, "Sn": -1.81}, "mean_basin_volumes_Å3": {"Ti": 14.3, "Cu": 22.1, "Sn": 28.3}}, "structure": {"cell": {"a": 5.178, "b": 5.197, "c": 10.345}, "sites": [["Ti", "2i", 0.2591, 0, 0], ["Ti", "2j", 0.2485, 0, 0.5], ["Ti", "2r", 0, 0.5, 0.1168], ["Ti", "2r", 0, 0.5, 0.3716], ["Ti", "4v", 0.5, 0.2567, 0.2388], ["Cu", "1f", 0.5, 0.5, 0], ["Sn", "1h", 0.5, 0.5, 0.5], ["Sn", "2q", 0, 0, 0.2499]], "relaxed_in": "r²SCAN", "starting_structure": "a calculated one from the Alexandria database"}, "ground_state": {"method": "r²SCAN", "program": "our DFT code", "energy_above_hull_meV_per_atom": 35, "magnetic_order": "antiferromagnetic", "kind_of_order_is_decided_in_this_method": false}, "notes_on_the_results": {"notes": ["The remaining notes are on the crystal's structure and ground state.", "The magnetic order is undecided, since the lowest states are too close to rank with confidence."]}, "run_times": {"this_property": ["Our DFT code, r²SCAN single point with Bader charges (32 atoms, 150 k-points, spin-polarised): 2.9 min on 16 vCPUs (Intel Xeon)."]}}